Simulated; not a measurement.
{"formula": "Mo2Ru5SiB2", "space_group": "P4/mbm", "property": "orbital make-up of the electronic states", "method": {"name": "r²SCAN, with Löwdin's projections of the states", "program": "our DFT code", "known_error": "In our tests on 61 crystals, our DFT code and VASP agreed within 0.05 eV on a centre and 1 point on a share nine times in ten, but another choice of orbitals often changes a share by 10 to 60% of itself, and typically moves a centre by 0.1 eV, or by 0.3 for an early metal's d and 0.7 for a metal's p."}, "notes": ["Our DFT code projects the states on free atoms' orbitals, made orthogonal by Löwdin's method, and our own script averages over energy, so counts and shares are approximate.", "A shell's centre is the mean energy of the middle 80% of its filled states, over all its element's atoms, and its marks are the means around their 10% and 90% points. Its count includes its share of the bonds, so a formally empty shell has one too.", "Energies are from the Fermi level, and states are counted down to −12 eV, or −17 for Mo 4d, Si 3p and B 2p. A shell may have gaps between its marks, so its centre is a mean and needn't be a level. Weight in a distant band can pull a mark far out, and the centre too.", "Densities of states are of both spins, and are converged to about 5%, except beside narrow peaks and in dips. Those at the Fermi level are averaged over about 0.1 eV, so beside a steep edge they take in its tail.", "The rest of the states lies in shells that aren't named, such as most elements' outer s, or in no orbital, as between the atoms. Most metals' empty p shells aren't projected on, so their neighbours' counts and shares take in part of that weight."], "structure": {"cell": {"a": 9.202, "c": 2.863}, "sites": [["Mo", "4g", 0.1788, 0.6788, 0], ["Ru", "2c", 0, 0.5, 0.5], ["Ru", "8j", 0.0641, 0.21, 0.5], ["Si", "2a", 0, 0, 0], ["B", "4g", 0.3744, 0.8744, 0]], "relaxed_in": "r²SCAN", "starting_structure": "a calculated one from the Alexandria database"}, "values": {"filled_shells": {"Mo 4d": {"electrons_per_atom": 5.0, "centre_eV": -3.05, "lower_mark_eV": -5.8, "upper_mark_eV": -0.7}, "Ru 4d": {"electrons_per_atom": 7.3, "centre_eV": -3.5, "lower_mark_eV": -6.6, "upper_mark_eV": -1.2}, "Si 3p": {"electrons_per_atom": 2.6, "centre_eV": -4.86, "lower_mark_eV": -7.8, "upper_mark_eV": -2.0}, "B 2p": {"electrons_per_atom": 2.4, "centre_eV": -4.95, "lower_mark_eV": -7.0, "upper_mark_eV": -2.1}}, "states_at_the_fermi_level_per_eV_per_atom": 0.5, "mean_states_per_eV_per_atom_in_ranges_from_the_fermi_level": {"−1.5 to 0 eV": 0.54, "−0.3 to 0 eV": 0.38, "0 to 0.3 eV": 0.46, "0 to 1.5 eV": 0.7}, "shares_at_the_fermi_level_percent": {"Mo 4d": 52, "Ru 4d": 41, "B 2p": 2, "Si 3p": 1, "the rest": 5}, "states_at_the_fermi_level_per_eV_per_atom_of_its_element": {"Mo 4d": 1.29, "Ru 4d": 0.4, "Si 3p": 0.035, "B 2p": 0.046}}, "ground_state": {"method": "r²SCAN", "program": "our DFT code", "energy_above_hull_meV_per_atom": 0, "magnetic_order": "none"}, "notes_on_the_results": {"notes": ["Within 1.5 eV of the Fermi level the density of states, per eV and atom and averaged over about 0.1 eV, is highest (1.15) at +1.05 eV. Within 1.5 eV of the Fermi level it is lowest (0.28) at −0.35 eV."]}, "run_times": {"this_property": ["Our DFT code, r²SCAN single point with density of states (20 atoms, 192 k-points, 1,127-point k-mesh for the density of states): 45 s on 16 vCPUs (Intel Xeon)."]}}